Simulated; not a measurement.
{"formula": "YNiSn2", "space_group": "Pnma", "property": "electric field gradients and quadrupole couplings", "method": {"name": "r²SCAN", "program": "our DFT code", "known_error": "In our tests on 74 crystals, 83 quadrupole couplings of various elements lay typically 10% from the measured ones, and within 25% four times in five, though small ones can be far off."}, "notes": ["The gradients are for atoms at rest. Vzz is the tensor's principal value of largest size. A coupling is the size of eQVzz/h, for the isotope's tabulated quadrupole moment Q (Stone, IAEA, INDC(NDS)-0833, 2021). A site's number counts its element's sites in the structure's order.", "Spin–orbit coupling is left out, which can move the gradients at and beside Sn. In our tests it moved some heavy elements' by next to nothing, and Bi's in Bi₂Se₃ by over half."], "caution": "Some of these results are doubtful; see the notes after them.", "structure": {"cell": {"a": 16.035, "b": 4.415, "c": 14.668}, "sites": [["Y", "4c", 0.124, 0.25, 0.231], ["Y", "4c", 0.1511, 0.25, 0.9738], ["Y", "4c", 0.3555, 0.25, 0.1083], ["Ni", "4c", 0.1975, 0.25, 0.7502], ["Ni", "4c", 0.2005, 0.25, 0.4577], ["Ni", "4c", 0.4488, 0.25, 0.6041], ["Sn", "4c", 0.0358, 0.25, 0.7451], ["Sn", "4c", 0.0445, 0.25, 0.4525], ["Sn", "4c", 0.2859, 0.25, 0.6075], ["Sn", "4c", 0.3131, 0.25, 0.3265], ["Sn", "4c", 0.3264, 0.25, 0.8738], ["Sn", "4c", 0.4792, 0.25, 0.4223]], "relaxed_in": "r²SCAN", "starting_structure": "a calculated one from the Materials Project"}, "values": {"sites": {"Y1": {"Vzz_1e21_V_per_m2": 3.99, "asymmetry": 0.33}, "Y2": {"Vzz_1e21_V_per_m2": 1.33, "asymmetry": 0.94}, "Y3": {"Vzz_1e21_V_per_m2": -1.18, "asymmetry": 0.81}, "Ni1": {"Vzz_1e21_V_per_m2": -2.79, "asymmetry": 0.86, "Vzz_axis": "at 64° to its shortest bond (to Sn)", "isotope": "61Ni", "quadrupole_coupling_size_MHz": 10.9, "highest_NQR_line_MHz": 6.09}, "Ni2": {"Vzz_1e21_V_per_m2": -1.53, "asymmetry": 0.5, "Vzz_axis": "at 75° to its shortest bond (to Sn)", "isotope": "61Ni", "quadrupole_coupling_size_MHz": 5.99, "highest_NQR_line_MHz": 3.12}, "Ni3": {"Vzz_1e21_V_per_m2": -1.94, "asymmetry": 0.72, "Vzz_axis": "at 61° to its shortest bond (to Sn)", "isotope": "61Ni", "quadrupole_coupling_size_MHz": 7.61, "highest_NQR_line_MHz": 4.12}, "Sn1": {"Vzz_1e21_V_per_m2": -22.5, "asymmetry": 0.33}, "Sn2": {"Vzz_1e21_V_per_m2": -24.4, "asymmetry": 0.17}, "Sn3": {"Vzz_1e21_V_per_m2": 4.29, "asymmetry": 0.29}, "Sn4": {"Vzz_1e21_V_per_m2": 19.2, "asymmetry": 0.12}, "Sn5": {"Vzz_1e21_V_per_m2": 20.9, "asymmetry": 0.69}, "Sn6": {"Vzz_1e21_V_per_m2": 18.6, "asymmetry": 0.2}}}, "ground_state": {"method": "r²SCAN", "program": "our DFT code", "energy_above_hull_meV_per_atom": 0, "magnetic_order": "none"}, "notes_on_the_results": {"notes": ["By Löwdin's projections, Ni1's d orbitals hold 8.95 electrons, and dxy + dx²−y² − (dxz + dyz)/2 − dz² is −0.03, with z along the axis of Vzz; Ni2's d orbitals hold 8.93 electrons, and dxy + dx²−y² − (dxz + dyz)/2 − dz² is −0.07, with z along the axis of Vzz; Ni3's d orbitals hold 8.94 electrons, and dxy + dx²−y² − (dxz + dyz)/2 − dz² is −0.04, with z along the axis of Vzz. These counts move charge from anions to cations, so they compare only between sites with like neighbours, and to about 0.03 electron. A positive imbalance makes Vzz more positive, but uneven p orbitals, which aren't counted, often outweigh it.", "The gradient at Ni1, Ni2 and Ni3 is less sure than the known error says. In our repeats of gradients over 0.3 × 10²¹ V/m² that passed our other checks, our DFT code's and VASP's sizes differed by over a quarter at 17 of 48 sites of Ni and 12 of 44 of Ir, against 4% of all others.", "At Y1, Y2, Y3, Sn1, Sn2, Sn3, Sn4, Sn5 and Sn6, a coarser mesh of k-points may change the gradient by up to a quarter, or by 0.04 × 10²¹ V/m² where it is small.", "Where the asymmetry is near 1, Vzz's sign and axis say little.", "The remaining notes are on the crystal's structure and ground state.", "Learned potentials relaxed some other structures of this formula and put them higher, and DFT didn't calculate them, so one may still be lower."]}, "run_times": {"this_property": ["Our DFT code, r²SCAN single point with electric field gradients, 2 runs (48 atoms): 91 s (56 k-points) and 1.9 min (108 k-points) on 16 vCPUs (AMD EPYC).", "Our DFT code, r²SCAN single point (48 atoms, 108 k-points): 3.6 min on 16 vCPUs (AMD EPYC).", "Together these used 1.9 vCPU-hours."]}}